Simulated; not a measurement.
{"material": "amorphous SiO₂/largely crystalline HfO₂ with an oxide layer of 75% W and 25% Mo", "family": "dipole layers between amorphous silica and largely crystalline hafnia", "design": {"dopant": "W", "codopant": "Mo", "share": 25}, "added_cations_1e14_per_cm2": {"Mo": 1.81, "W": 5.44}, "method": "Learned potentials made this structure. NEP89 quenched the two films, and PET-MAD relaxed them, and then, with every mass set to 25 u, melted the middle of the stack at 5000 K, held it at 3200 K for 4.5 ps, cooled it to 1400 K in 9 ps and then to 100 K, and relaxed it. r²SCAN at 500 eV (PAW, Γ point, dipole correction) then relaxed it for up to 12 steps, towards 0.12 eV/Å. Atoms tagged 0 stayed where the potentials put them, and those tagged 2 moved as one body. The undoped stacks' and crystalline oxides' values were calculated beforehand in the DFT code, with the same PAW files. A threshold shift is the vacuum step of a blank, which is the same stack with a layer of HfO₂, less this stack's.", "check_against_measurements": "This method missed its check: for six elements, differences between mean shifts were 0.32 V off, where 0.25 was allowed and predicting no change gives 0.44. That supports a large change's direction, and not its size. The other quantities are unchecked. No measured shift was compared for Mo. No measured shift was compared for W.", "limits": "There is no silicon channel, gate metal or fixed charge, and the layer was put at the interface by hand. The potentials have no explicit long-range electrostatics. PET-MAD's energies favour large dipoles more than r²SCAN's do, so it probably exaggerates differences between layers. The slab's free faces can set its gap. The melt's height is fixed by an assumed volume for each oxide, which the added thickness mostly repeats.", "note": "This is one small glass. Its step scatters from glass to glass by 0.6 to 1.2 V, depending on the layer, so only the mean of many is a prediction. A state's shares are as the DFT code divides it among the atoms, and another division would give other shares.", "zero_of_the_shifts": "The blank only adds HfO₂ to HfO₂, which should shift nothing, yet its vacuum step lies 0.26 ± 0.05 V from that of the stack with no layer, for an unknown cause. So the zero of these shifts is unsure by about that much, and those from the blank were mostly more negative than the measured ones. This layer's mean shift is negative from the blank and positive from the stack with no layer, so the calculation doesn't show which way it moves a threshold.", "threshold_shift_of_all_cells_V": {"mean": -0.197, "standard_error": 0.074, "cells": 125, "mean_from_the_stack_with_no_layer": 0.069}, "r2SCAN": {"vacuum_step_hafnia_less_silica_eV": -1.114, "slab_gap_eV": 2.648, "highest_filled_state_shares": {"O": 0.95, "Si": 0.0, "Hf": 0.05, "W": 0.0, "Mo": 0.0}, "lowest_empty_state_shares": {"O": 0.42, "Si": 0.0, "Hf": 0.05, "W": 0.1, "Mo": 0.43}, "threshold_shift_V": 0.098, "largest_force_left_eV_per_angstrom": 0.078, "dopants": {"Mo": {"effective_coordination_number": 4.1, "oxygen_bond_angstrom": 1.784, "share_of_its_oxygens_on_Si": 0.0, "share_of_its_oxygens_on_Hf": 0.67}, "W": {"effective_coordination_number": 4.78, "oxygen_bond_angstrom": 1.846, "share_of_its_oxygens_on_Si": 0.07, "share_of_its_oxygens_on_Hf": 0.7}}, "Si_O_Si_bridges": 47, "oxygens_on_one_Si": 2, "O_O_bonds": 0}, "structure_from_the_learned_potentials": {"cell_angstrom": [10.5, 10.5, 31.0], "elements": "O Si O O O Si Si Si Si O O Si O O O O Si O O O O O O Si O Si O O O O O Si O O O O Si O O Si O O Si O Si Si O O O Si Si Si Si O Si Si O Si O O O Si Si O O O O O O O O O O Hf O O O Hf Hf Hf O O O Hf O O O O Hf Hf Hf Hf O Hf Hf O O O O O Hf Hf O O O Hf Hf Hf O O O O O O O Hf O O O O O O O Hf O O Hf Hf Hf O O Hf O O O O Hf O O O O O O Hf O W O O O Mo O W O O O O O O O O W O O O O O W O O Mo O O W O O W", "tags": "10011101111111000001100011010111011110101011100001010001110100000111000122221112212121111111212211222121222122221112111221121212211122112211221211111111111111111111111111111111", "positions_angstrom": [[4.845, 10.158, 11.942], [4.524, 10.298, 5.904], [1.972, 4.996, 6.45], [3.288, 0.028, 9.864], [1.916, 5.36, 10.834], [4.719, 3.781, 12.335], [3.104, 3.962, 7.02], [0.7, 6.118, 11.67], [5.859, 9.114, 11.214], [0.973, 8.718, 10.132], [8.586, 3.679, 12.53], [0.909, 8.956, 11.746], [3.034, 1.633, 11.912], [7.373, 3.0, 10.39], [4.598, 0.019, 7.542], [3.506, 0.895, 5.241], [0.924, 6.164, 6.915], [7.426, 4.479, 6.297], [9.435, 8.549, 8.614], [7.346, 1.56, 20.325], [7.417, 9.393, 11.446], [1.912, 10.171, 6.846], [0.801, 6.593, 8.484], [9.848, 1.529, 6.248], [1.115, 7.5, 12.433], [10.049, 3.76, 13.212], [3.828, 8.836, 5.68], [8.166, 1.198, 12.227], [4.62, 3.964, 6.353], [3.426, 3.66, 13.322], [4.345, 6.232, 10.227], [0.002, 7.626, 9.419], [3.237, 8.404, 8.198], [4.692, 3.765, 17.072], [10.286, 7.458, 18.792], [5.964, 2.738, 12.562], [3.359, 0.134, 11.478], [7.57, 10.186, 7.497], [0.085, 5.242, 12.867], [2.565, 8.672, 6.724], [10.001, 9.735, 12.054], [9.697, 3.078, 6.655], [7.487, 2.643, 11.961], [5.726, 7.658, 11.857], [5.627, 6.198, 11.235], [2.15, 1.126, 6.124], [9.974, 0.565, 7.561], [9.91, 5.659, 6.531], [6.497, 2.114, 6.884], [3.332, 4.976, 10.054], [7.138, 0.727, 6.314], [8.661, 10.399, 11.405], [8.919, 4.444, 7.003], [8.658, 4.427, 8.622], [4.135, 9.626, 8.827], [7.314, 4.369, 9.534], [5.446, 9.095, 9.634], [2.309, 2.506, 13.048], [6.092, 4.233, 8.499], [2.196, 9.789, 12.194], [2.488, 2.455, 7.02], [8.942, 10.105, 8.38], [6.124, 3.7, 6.956], [1.508, 7.546, 6.241], [8.492, 1.073, 5.469], [6.967, 5.662, 10.458], [8.872, 0.282, 9.847], [10.025, 6.617, 10.62], [3.309, 4.565, 8.485], [6.03, 0.002, 5.368], [0.724, 1.404, 5.391], [4.09, 3.75, 10.823], [3.583, 2.696, 23.941], [5.333, 3.813, 24.222], [0.086, 5.223, 23.741], [5.327, 5.184, 25.691], [2.111, 6.347, 20.925], [6.956, 0.007, 21.691], [6.911, 5.201, 21.535], [7.086, 1.23, 25.332], [7.084, 10.473, 23.75], [0.069, 1.411, 16.166], [1.832, 10.434, 25.704], [1.083, 8.329, 16.577], [7.081, 7.947, 23.933], [8.904, 2.319, 18.187], [2.279, 8.052, 18.325], [1.95, 1.304, 22.045], [8.934, 2.938, 20.116], [1.509, 8.172, 20.327], [0.263, 5.396, 21.59], [3.525, 10.307, 21.671], [3.572, 5.224, 23.741], [6.49, 4.695, 17.769], [8.837, 3.812, 24.225], [8.83, 5.187, 25.692], [1.777, 4.135, 22.134], [5.342, 3.969, 22.055], [8.839, 10.434, 25.702], [5.334, 10.435, 25.705], [5.331, 9.065, 24.232], [3.569, 4.997, 21.577], [3.58, 10.472, 23.748], [10.269, 7.287, 21.266], [0.086, 2.697, 23.943], [3.577, 6.475, 25.326], [1.834, 3.814, 24.229], [8.821, 8.435, 20.215], [0.085, 10.474, 23.744], [0.08, 7.948, 23.936], [5.337, 2.377, 25.752], [1.826, 7.627, 25.756], [0.335, 6.456, 16.495], [5.344, 9.328, 22.189], [2.308, 0.085, 19.937], [3.585, 1.228, 25.332], [5.056, 1.036, 20.987], [9.519, 1.504, 21.573], [7.508, 6.873, 20.54], [1.836, 2.377, 25.759], [5.331, 7.624, 25.754], [6.872, 9.252, 20.105], [5.354, 6.047, 16.227], [7.078, 6.477, 25.321], [2.818, 5.437, 17.583], [7.076, 5.223, 23.737], [5.541, 7.715, 19.976], [8.832, 9.065, 24.228], [0.086, 1.226, 25.332], [1.97, 9.03, 22.1], [2.954, 7.584, 15.886], [3.329, 9.899, 18.319], [7.088, 2.698, 23.938], [8.827, 7.627, 25.753], [9.668, 8.895, 15.905], [10.15, 4.138, 17.166], [1.829, 9.065, 24.229], [3.579, 7.948, 23.942], [10.499, 9.767, 20.27], [10.138, 4.879, 19.65], [1.83, 5.185, 25.703], [8.835, 2.378, 25.759], [8.547, 9.308, 22.03], [0.08, 6.479, 25.326], [7.317, 4.286, 19.736], [3.22, 3.608, 18.031], [3.488, 0.437, 16.552], [2.218, 1.726, 14.449], [1.48, 9.707, 15.06], [5.682, 1.448, 19.208], [6.903, 8.896, 16.092], [9.065, 2.657, 16.386], [0.783, 2.843, 12.621], [5.359, 5.251, 12.521], [5.108, 6.408, 21.441], [4.781, 8.295, 17.904], [5.271, 6.036, 18.758], [5.609, 0.013, 18.269], [9.783, 3.364, 14.743], [8.551, 9.531, 18.306], [1.776, 0.743, 15.933], [6.375, 2.649, 18.155], [8.067, 1.051, 16.009], [0.526, 2.26, 19.743], [1.361, 10.156, 17.539], [7.634, 3.767, 16.261], [0.628, 0.934, 20.91], [8.865, 4.268, 21.908], [3.823, 8.777, 20.211], [8.263, 9.756, 16.581], [8.178, 5.999, 17.643], [2.036, 2.644, 17.169], [9.913, 5.778, 17.914], [3.937, 1.889, 18.779], [3.291, 4.068, 19.807], [4.04, 6.809, 17.098]]}, "structure_after_r2SCAN": {"cell_angstrom": [10.5, 10.5, 31.0], "elements": "O Si O O O Si Si Si Si O O Si O O O O Si O O O O O O Si O Si O O O O O Si O O O O Si O O Si O O Si O Si Si O O O Si Si Si Si O Si Si O Si O O O Si Si O O O O O O O O O O Hf O O O Hf Hf Hf O O O Hf O O O O Hf Hf Hf Hf O Hf Hf O O O O O Hf Hf O O O Hf Hf Hf O O O O O O O Hf O O O O O O O Hf O O Hf Hf Hf O O Hf O O O O Hf O O O O O O Hf O W O O O Mo O W O O O O O O O O W O O O O O W O O Mo O O W O O W", "tags": "10011101111111000001100011010111011110101011100001010001110100000111000122221112212121111111212211222121222122221112111221121212211122112211221211111111111111111111111111111111", "positions_angstrom": [[4.874, 10.15, 11.946], [4.524, 10.298, 5.904], [1.972, 4.996, 6.45], [3.309, 0.041, 9.885], [1.913, 5.315, 10.836], [4.77, 3.77, 12.335], [3.104, 3.962, 7.02], [0.7, 6.066, 11.677], [5.87, 9.103, 11.204], [0.977, 8.686, 10.134], [8.66, 3.552, 12.765], [0.916, 8.921, 11.743], [3.085, 1.59, 12.055], [7.449, 3.123, 10.497], [4.598, 0.019, 7.542], [3.506, 0.895, 5.241], [0.924, 6.164, 6.915], [7.426, 4.479, 6.297], [9.435, 8.549, 8.614], [7.635, 1.429, 20.684], [7.438, 9.348, 11.399], [1.912, 10.171, 6.846], [0.801, 6.593, 8.484], [9.848, 1.529, 6.248], [1.106, 7.46, 12.429], [10.137, 3.709, 13.409], [3.828, 8.836, 5.68], [8.154, 1.162, 12.195], [4.62, 3.964, 6.353], [3.505, 3.692, 13.357], [4.331, 6.211, 10.241], [-0.008, 7.608, 9.425], [3.237, 8.404, 8.198], [5.049, 3.692, 17.464], [10.544, 7.309, 19.316], [5.999, 2.719, 12.596], [3.38, 0.119, 11.507], [7.57, 10.186, 7.497], [0.124, 5.164, 12.878], [2.565, 8.672, 6.724], [10.007, 9.707, 12.048], [9.697, 3.078, 6.655], [7.54, 2.647, 12.039], [5.704, 7.659, 11.864], [5.638, 6.211, 11.213], [2.15, 1.126, 6.124], [9.974, 0.565, 7.561], [9.91, 5.659, 6.531], [6.497, 2.114, 6.884], [3.334, 4.944, 10.063], [7.138, 0.727, 6.314], [8.67, 10.372, 11.389], [8.919, 4.444, 7.003], [8.658, 4.427, 8.622], [4.135, 9.626, 8.827], [7.318, 4.41, 9.536], [5.442, 9.08, 9.628], [2.438, 2.471, 13.235], [6.092, 4.233, 8.499], [2.21, 9.747, 12.187], [2.488, 2.455, 7.02], [8.942, 10.105, 8.38], [6.124, 3.7, 6.956], [1.508, 7.546, 6.241], [8.492, 1.073, 5.469], [6.976, 5.751, 10.39], [8.885, 0.284, 9.841], [10.028, 6.583, 10.624], [3.309, 4.565, 8.485], [6.03, 0.002, 5.368], [0.724, 1.404, 5.391], [4.108, 3.721, 10.833], [3.821, 2.584, 24.326], [5.571, 3.701, 24.608], [0.324, 5.111, 24.126], [5.565, 5.072, 26.076], [2.346, 6.24, 21.317], [7.194, -0.119, 22.069], [7.142, 5.084, 21.921], [7.324, 1.118, 25.717], [7.322, 10.361, 24.135], [0.439, 1.48, 16.406], [2.07, 10.322, 26.089], [1.448, 8.347, 16.803], [7.319, 7.835, 24.318], [9.243, 2.363, 18.528], [2.458, 8.054, 18.648], [2.234, 1.189, 22.426], [9.208, 2.819, 20.497], [1.776, 8.05, 20.686], [0.498, 5.288, 21.989], [3.784, 10.189, 22.041], [3.81, 5.112, 24.126], [6.848, 4.548, 18.155], [9.075, 3.7, 24.61], [9.068, 5.075, 26.077], [2.017, 4.017, 22.52], [5.57, 3.86, 22.436], [9.077, 10.322, 26.087], [5.572, 10.323, 26.09], [5.569, 8.953, 24.617], [3.794, 4.886, 21.965], [3.818, 10.36, 24.133], [10.508, 7.168, 21.724], [0.324, 2.585, 24.328], [3.815, 6.363, 25.711], [2.072, 3.702, 24.614], [9.079, 8.294, 20.634], [0.323, 10.362, 24.129], [0.318, 7.836, 24.321], [5.575, 2.265, 26.137], [2.064, 7.515, 26.141], [0.65, 6.511, 16.955], [5.588, 9.204, 22.566], [2.584, -0.004, 20.291], [3.823, 1.116, 25.717], [5.333, 0.926, 21.379], [9.775, 1.403, 21.99], [7.75, 6.747, 20.93], [2.074, 2.265, 26.144], [5.569, 7.512, 26.139], [7.138, 9.136, 20.479], [5.71, 5.991, 16.472], [7.316, 6.365, 25.706], [3.186, 5.394, 17.859], [7.314, 5.111, 24.122], [5.797, 7.604, 20.309], [9.07, 8.953, 24.613], [0.324, 1.114, 25.717], [2.221, 8.931, 22.469], [3.309, 7.558, 16.189], [3.578, 9.827, 18.674], [7.326, 2.586, 24.323], [9.065, 7.515, 26.138], [10.034, 8.912, 16.2], [10.512, 4.132, 17.427], [2.067, 8.953, 24.614], [3.817, 7.836, 24.327], [10.77, 9.641, 20.674], [10.42, 4.733, 20.018], [2.068, 5.073, 26.088], [9.073, 2.266, 26.144], [8.792, 9.192, 22.424], [0.318, 6.367, 25.711], [7.554, 4.151, 20.13], [3.543, 3.569, 18.39], [3.812, 0.451, 16.92], [2.556, 1.758, 14.685], [1.889, 9.749, 15.296], [5.961, 1.36, 19.591], [7.26, 8.898, 16.41], [9.426, 2.676, 16.711], [0.88, 2.752, 12.904], [5.441, 5.228, 12.479], [5.342, 6.274, 21.744], [5.026, 8.206, 18.265], [5.62, 5.955, 19.034], [5.798, -0.097, 18.696], [9.94, 3.399, 14.977], [8.862, 9.388, 18.666], [2.156, 0.774, 16.199], [6.708, 2.48, 18.482], [8.441, 1.017, 16.422], [0.766, 2.093, 20.135], [1.665, 10.158, 17.777], [7.942, 3.727, 16.602], [0.871, 0.799, 21.341], [9.113, 4.153, 22.283], [4.06, 8.646, 20.57], [8.625, 9.72, 16.947], [8.508, 5.903, 18.05], [2.385, 2.614, 17.488], [10.242, 5.719, 18.327], [4.253, 1.911, 19.197], [3.497, 4.072, 20.147], [4.41, 6.726, 17.354]]}, "run_times": ["melt and quench of 2 cells with the learned potential PET-MAD, 64 runs (176 atoms): 2,081 to 5,469 s each on 4 vCPUs (AMD EPYC, Intel Xeon).", "r²SCAN relaxation, 127 runs (176 atoms): 154 to 815 s each on 16 vCPUs (AMD EPYC, Intel Xeon).", "HSE06 single point, 4 runs (176 atoms): 682 to 804 s each on 16 vCPUs (AMD EPYC, Intel Xeon)."]}